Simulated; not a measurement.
{"formula": "CaMnTi2N4", "space_group": "Cmcm", "property": "altermagnetism and spin splitting", "method": {"name": "r²SCAN", "program": "dft", "known_error": "Its classing of a given order agreed with a second analysis for all 137 antiferromagnets in our tests, so it is as sure as the calculated order and structure."}, "notes": ["The remaining notes are on the crystal's structure and ground state.", "r²SCAN can give a metal moments that are too large, or that the real one lacks, and can choose the wrong order."], "caution": "The crystal's structure or ground state is in some doubt; see the notes after the results.", "structure": {"cell": {"a": 3.073, "b": 10.545, "c": 10.841}, "sites": [["Ca", "4c", 0, 0.1043, 0.25], ["Mn", "4c", 0, 0.8363, 0.25], ["Ti", "8f", 0, 0.3681, 0.0393], ["N", "4a", 0, 0, 0], ["N", "4c", 0, 0.4331, 0.25], ["N", "8f", 0, 0.263, 0.6067]], "relaxed_in": "r²SCAN", "starting_structure": "a calculated one from the Alexandria database"}, "values": {"is_altermagnet": false, "largest_spin_moment_within_a_sphere_μB": 2.37}, "ground_state": {"method": "r²SCAN", "program": "dft", "energy_above_hull_meV_per_atom": 107, "magnetic_order": "antiferromagnetic"}, "notes_on_the_results": {"notes": ["In the calculated order, spins are opposed in all of the Mn–Mn pairs at 3.07 Å. The real crystal's pattern can be another.", "It isn't an altermagnet, since a translation takes one spin's atoms to the other's, which makes the two spins' bands the same at every k-point. None of the orders that were searched is one.", "The remaining notes are on the crystal's structure and ground state.", "Without a U, r²SCAN may turn an insulating nitride with moments into a metal: in our tests HSE06 opened a gap of over 0.3 eV in 12 of 40 such metals."]}}